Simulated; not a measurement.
{"material": "amorphous La₆₆Zr₃₄ oxide", "nominal_atomic_percent": {"La": 24.72, "O": 62.55, "Zr": 12.73}, "how_its_cells_were_made": "The learned potential PET-MAD-S 1.6 cooled 6 melts of about 98 atoms (starting temperature 4000 to 4400 K) at 89 to 800 K/ps, with its pressure corrected to DFT's, to 45% of their starting temperature, and then to 300 K in a few ps. VASP, in r²SCAN+rVV10 without spin, then relaxed each glass's atoms and volume at 0 K. Springs kept the hot anions from pairing. So fast a quench leaves more disorder than a real glass has, and the composition may really crystallise or unmix.", "cell": "Number 2 of 6. One cell's values scatter about the glass's.", "atoms_in_the_cell": {"La": 26, "O": 65, "Zr": 13}, "structure": {"method": "A learned potential's quench, last relaxed in r²SCAN+rVV10 by our DFT code.", "cubic_cell_side_angstrom": 11.732, "positions_angstrom": {"La": [[2.42, 7.05, 2.33], [7.72, 0.19, 1.15], [8.75, 3.63, 10.8], [0.12, 4.58, 4.8], [0.66, 0.85, 4.97], [6.29, 5.24, 1.11], [3.88, 2.66, 6.59], [8.05, 0.14, 4.87], [2.77, 3.06, 2.82], [10.15, 0.03, 10.45], [2.29, 11.0, 7.72], [7.95, 4.29, 5.73], [6.43, 6.05, 9.29], [10.49, 10.38, 7.42], [11.22, 6.15, 0.17], [4.84, 8.6, 6.72], [0.95, 8.17, 5.45], [5.04, 10.07, 11.15], [10.38, 6.07, 7.99], [10.72, 9.97, 2.33], [1.34, 8.28, 9.7], [0.98, 2.85, 9.03], [4.76, 2.24, 10.85], [6.04, 8.64, 2.92], [0.21, 2.9, 0.62], [8.48, 8.31, 11.62]], "O": [[2.71, 0.36, 3.26], [8.03, 2.42, 4.08], [9.66, 1.73, 0.49], [11.62, 6.65, 3.7], [9.5, 10.44, 0.5], [6.26, 7.4, 5.1], [8.08, 6.02, 11.12], [5.7, 10.63, 8.32], [4.64, 4.87, 6.33], [7.53, 2.96, 1.54], [4.49, 2.32, 4.26], [1.6, 4.88, 1.24], [10.23, 7.78, 1.59], [2.27, 8.6, 7.48], [11.44, 2.49, 2.98], [2.45, 4.0, 7.65], [5.31, 2.16, 8.5], [7.92, 2.09, 6.84], [2.96, 5.12, 3.76], [2.55, 3.38, 10.93], [6.24, 4.53, 3.88], [3.91, 9.23, 1.56], [4.47, 6.88, 8.18], [6.44, 3.85, 10.66], [11.36, 4.29, 10.45], [7.19, 7.86, 7.62], [9.97, 2.2, 9.26], [8.27, 5.1, 8.11], [4.79, 6.73, 2.63], [8.89, 8.64, 3.97], [10.03, 4.33, 1.15], [9.54, 4.59, 3.7], [7.72, 6.83, 2.19], [1.4, 9.23, 3.13], [9.11, 6.3, 5.41], [0.81, 6.08, 6.61], [3.03, 0.45, 5.93], [9.32, 0.03, 2.97], [4.76, 9.91, 4.58], [3.34, 7.14, 5.5], [6.83, 9.7, 1.04], [3.34, 0.12, 0.41], [6.15, 0.48, 3.12], [2.94, 9.99, 10.04], [10.94, 7.24, 9.93], [2.67, 1.01, 9.28], [5.81, 0.58, 6.01], [1.74, 7.19, 0.06], [0.41, 1.26, 10.83], [1.72, 2.85, 4.96], [6.22, 0.38, 11.04], [10.3, 8.2, 6.77], [0.6, 10.4, 6.0], [10.08, 0.49, 5.86], [10.38, 3.76, 6.55], [4.82, 3.18, 1.61], [8.34, 0.02, 8.6], [0.39, 10.61, 9.34], [4.55, 5.86, 11.34], [2.08, 6.03, 9.32], [0.87, 10.7, 0.78], [0.25, 1.28, 7.38], [9.23, 9.5, 9.56], [8.16, 10.03, 6.53], [6.6, 8.56, 10.14]], "Zr": [[9.42, 2.89, 2.55], [9.46, 6.69, 3.24], [1.87, 11.59, 10.79], [6.56, 0.8, 7.89], [2.69, 5.38, 11.12], [2.5, 10.55, 1.98], [4.46, 0.13, 4.49], [9.92, 1.98, 7.31], [8.29, 8.06, 5.86], [6.16, 2.62, 3.09], [4.74, 5.84, 4.55], [2.87, 5.94, 7.35], [7.5, 9.63, 8.63]]}}, "density": {"method": "The volume that VASP's r²SCAN+rVV10 gave after the learned potential's quench.", "known_error": "It was 4% from the measured density (root mean square) in 45 oxide glasses and dense films.", "g_per_cm3": 6.0}, "thermal_conductivity": {"method": "Calculated by the harmonic theory of Allen and Feldman, in r²SCAN+rVV10 without spin, by our plane-wave PAW DFT code. That relaxed the cell's atoms again at its volume, to 0.003 eV/Å, and found its force constants by perturbation theory, at 500 eV and Γ. They were interpolated to 4×4×4 wavevectors, with the long-ranged forces of the Born charges. A mode's diffusivity sums its couplings to the others by the heat flux, and we gave that sum's delta function a Gaussian's standard deviation of 0.87 meV, which is four spacings of the lower half of the modes. The modes have Bose–Einstein statistics, and the structure is frozen at every temperature. Anharmonicity, the long free paths of sound waves, any electrons' heat and a film's interfaces are left out.", "known_error": "It usually reads low, and it failed its check on films. For about 55 bulk oxide glasses at room temperature, it gave a median 0.8 of the measured value, and 0.65 to 1.1 for eight in ten. About a quarter of those were measured as diffusivities, which we multiplied by our own heat capacities. For 19 oxide and nitride films the median was 0.8 too, but that range was 0.5 to 1.6, and it predicted the changes between one laboratory's films no better than assuming none. In–Zn and In–Ga–Zn oxides read 0.45 to 0.75, and no oxide of Hf or Zr could be checked. Other temperatures are nearly unchecked, and the cold values can be much lower still, as Si₃N₄'s was at 100 K.", "at_300_k_w_per_m_k": 0.768, "along_x_y_and_z_at_300_k_w_per_m_k": [0.739, 0.783, 0.782], "by_temperature_w_per_m_k": {"100 K": 0.423, "150 K": 0.566, "200 K": 0.662, "250 K": 0.726, "300 K": 0.768, "400 K": 0.819, "500 K": 0.845, "600 K": 0.861}}, "dielectric_response": {"method": "Perturbation theory in r²SCAN+rVV10 by our DFT code, on a shifted 2×2×2 mesh, with the ions' part from the harmonic modes at Γ. One soft mode can dominate that part in a cell.", "known_error": "These weren't themselves checked against measurements. In 356 oxide cells both constants were a median 2% above those of a method in VASP, whose static constant erred by about 25% against measured oxides. That one was 1.6 to 1.8 times too high for five of nine films with much La or Zr, and only 0.4 to 0.6 of the four highest measured constants, those of Nb₂O₅, SrTa₂O₆, LaLuO₃ and a bismuth borate.", "electronic_dielectric_constant": 4.37, "static_dielectric_constant": 25.5, "mean_born_charges_e": {"La": 4.15, "O": -2.62, "Zr": 4.79}}, "notes_on_the_results": {"remarks": ["3 of the 6 melts showed Bragg peaks at first, and ended amorphous only when cooled again, faster."]}, "run_times": ["r²SCAN+rVV10 relaxation, perturbation theory with a field and Allen–Feldman sums in our DFT code (104 atoms): 752 s on 16 vCPUs (AMD EPYC)."]}